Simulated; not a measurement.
{"fragment": "N", "formula": "N", "face": "RuAl(110)", "about": "Part of a network of reactions for the thermal atomic layer deposition of RuAl on itself. The slab was cut from the crystal at rev-vdW-DF2's lattice (a = 2.993 Å), and is 6.3 Å thick, with its lowest 50% of atoms held and Al and Ru outermost. In rev-vdW-DF2 its surface energy is 42% above that of the lowest face that was tried, (100), at chemical potentials midway between those of the film's equilibria with its two neighbouring solids. In rev-vdW-DF2's tests of this slab with Cl, CO and an adatom, a finer k-mesh than the energies' moved an energy of adsorption by up to 0.007 eV (0.4%), a wider cell (where the site was the same) by 0.01 eV (0.6%), and more held layers by 0.05 eV (2.7%), where the percentages are of those energies' mean size. The clean slab has no moment in rev-vdW-DF2, but r²SCAN+rVV10 has a magnetic state that is 1 meV an atom lower, which isn't used.", "method": "Plane-wave PAW DFT. rev-vdW-DF2 made the structures and vibrations, from starts that learned potentials proposed, and r²SCAN+rVV10, optB88-vdW and RPBE are single points on those structures. optB88-vdW is close kin to rev-vdW-DF2, so their agreement shows little, and RPBE has no dispersion, so it binds large fragments too weakly. A star marks what is adsorbed. Each fragment is alone in its cell on a clean face, where a film that grows is crowded and rough. Energies are electronic, with no zero-point energy unless they say so. The slab is Al32Ru32, with its lowest 32 atoms held, in a cell of 1.01 nm² by 20 Å, with a dipole correction. Its k-mesh is 2×2 shifted for structures and 3×3 for energies, which are extrapolated from a Gaussian smearing of 0.2 eV. Each energy had a search for lower electronic states. rev-vdW-DF2's also tested for a magnet, and the other methods have spin only where it found one. Free molecules and solids were relaxed in rev-vdW-DF2 too, in cells and meshes of their own, and each method has one cutoff for them and the slab. Atoms count as bonded within 1.22 times the sum of their covalent radii plus 0.1 Å, and hollows of different stacking aren't told apart. Wavenumbers are with the slab held still, so by the reduced mass the stretch of a bond to one of its atoms is too low, by up to about half where that atom is much the lighter.", "search": "The learned potential PET-MAD relaxed 32 starts, which were made by docking it at random sites. Another learned potential relaxed 48 more starts. DFT relaxed 2 of the proposed structures.", "known_errors": ["Against 9 binding energies of H, O and small molecules on Ru, Rh and Ir, derived from measurements, the mean absolute error was 0.33 eV (29% of the mean size) in rev-vdW-DF2, 0.49 (43%) in r²SCAN+rVV10, 0.33 (29%) in optB88-vdW and 0.29 (25%) in RPBE. In rev-vdW-DF2, all of them were too strong. RPBE's error is mostly that of NH₃ and two alkanes, which it binds too weakly or not at all. In rev-vdW-DF2, 7 differences between them of over 0.2 eV (0.61 on average) were 25% off, and 100% had the right sign. So rev-vdW-DF2 missed our pass mark (0.2 eV and 25%, with differences under 50% off and 85% right in sign). Trends between faces are barely tested. No measured case had a halogen, a precursor or a large ligand, or was on Mo or a compound.", "A random 75 early fragments were searched again, about three times as hard and from another seed. In rev-vdW-DF2 that found a state over 0.1 eV lower (3% of a mean formation energy) in 6 of them, by at most 0.8 eV. The larger ones among them had had about 50 to 65 starts on PET-MAD, where later ones have 112."], "formation_energy_eV": {"reaction": "NH3(g) → N* + 1.5 H2(g)", "rev-vdW-DF2": -0.07, "r²SCAN+rVV10": -0.07, "optB88-vdW": -0.09, "RPBE": 0.34, "range": "0.43 eV, 302% of their mean size (0.02 eV without RPBE)", "signs": "differ, but only by RPBE's"}, "in_rev-vdW-DF2": {"bonded": "N to 1 Al and 2 Ru", "bonds_to_the_slab_Å": {"N1–Ru(s)": [1.86, 1.86], "N1–Al(s)": [2.03]}, "bader_charge_e": -1.11, "work_function_eV": {"clean": 4.91, "with_it": 5.04}, "d_band_centre_of_the_bonded_atoms_when_clean_eV": -0.83, "largest_move_of_a_slab_atom_Å": 0.18, "wavenumbers_cm-1": "285 548 589", "poses_and_their_eV_above_it_on_the_structures_mesh": [["N to 1 Al and 2 Ru", 0.0], ["N to 2 Al and 3 Ru", 0.54]], "structure_Å": "N1 0.00 0.00 1.06; Al(s) -1.43 1.01 0.03; Ru(s) -0.38 -1.50 0.04; Ru(s) 1.28 0.86 0.03"}, "run_times": ["a search for a fragment's poses with the learned potential PET-MAD (65 atoms): 46 s on 16 vCPUs (AMD EPYC).", "relaxations with a learned potential, and not DFT (65 atoms): 2 s on one shared H100.", "rev-vdW-DF2 relaxation of a slab, 3 runs (64 to 65 atoms): 22 to 52 s each on 16 vCPUs (AMD EPYC, Intel Xeon).", "rev-vdW-DF2 single point on a slab, with a search for lower electronic states, 3 runs (64 to 65 atoms): 14 to 274 s each on 16 vCPUs (AMD EPYC, Intel Xeon).", "r²SCAN+rVV10 single point on a slab, with a search for lower electronic states, 2 runs (64 to 65 atoms): 89 to 145 s each on 16 vCPUs (AMD EPYC, Intel Xeon).", "optB88-vdW single point on a slab, with a search for lower electronic states, 2 runs (64 to 65 atoms): 22 to 49 s each on 16 vCPUs (AMD EPYC, Intel Xeon).", "RPBE single point on a slab, with a search for lower electronic states, 2 runs (64 to 65 atoms): 17 to 48 s each on 16 vCPUs (AMD EPYC, Intel Xeon).", "rev-vdW-DF2 force constants of an adsorbate by finite differences in the DFT code (65 atoms): 43 s on 16 vCPUs (AMD EPYC)."]}